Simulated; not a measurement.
{"formula": "Tl2HoErSe4", "space_group": "P2/m", "property": "relaxed structure and formation energy", "method": {"name": "r²SCAN+rVV10", "program": "our DFT code"}, "notes": ["A learned potential took the relaxation's first steps, and DFT finished it. No distortion of lower symmetry was looked for, except any that an order of spins or orbitals brings, so the crystal may be unstable against one.", "The values with spin–orbit coupling rest on a further run, with no atom moved. All the others leave it out. In our tests on six compounds, our DFT code and VASP differed by 0.01 eV per atom on average in the coupling's effect on the formation energy.", "The hull is built from a list of measured and predicted phases of these elements, in the same method. Most of those were relaxed by a learned potential and then loosely by DFT, which in a few left the potential's cell as it was.", "A label such as Tl1 counts that element's sites, in the structure's order.", "Our list of phases has no other structure of this formula, so none was compared.", "Ho and Er are calculated as trivalent, with their 4f electrons held in the core, so those moments and levels are left out. Their PAW files are pslibrary's, regenerated with an added f projector that was set by agreement with VASP.", "Holding 4f in the core leaves false steps in formation energy from one lanthanide to the next. The energy above the hull mostly cancels these steps. A frozen 4f shell overstates the lanthanides' contraction. In our r²SCAN tests against measured cells, insulators' volumes were typically 2% too large with Pr or Nd and 1 to 2% too small with Dy to Tm, against 0.5% too large with Y, La or Lu.", "The gap in r²SCAN+rVV10 is typically 20 to 30% too narrow, by our tests.", "With spin–orbit coupling a gap in r²SCAN+rVV10 is usually too narrow, so it needn't be nearer the real one than the gap without.", "Its values with spin–orbit coupling are our DFT code's without it, plus the changes that VASP finds in r²SCAN, since our DFT code can't add it with our PAW files that hold 4f electrons in the core."], "values": {"formation_energy_eV_per_atom": -1.603, "energy_above_hull_meV_per_atom": 0, "band_gap_eV": 1.39, "gap_is_direct": false, "least_direct_gap_eV": 1.52, "density_g_per_cm3": 7.83, "volume_Å3_per_atom": 28.02, "magnetic_order_without_4f_moments": "none", "formation_energy_with_spin_orbit_eV_per_atom": -1.569, "band_gap_with_spin_orbit_eV": 1.26, "least_direct_gap_with_spin_orbit_eV": 1.46, "dimensions_of_bonding": 3, "is_polar": false, "nearest_neighbours_Å": {"Er–Se": 2.84, "Ho–Se": 2.85, "Tl–Se": 3.28}, "neighbours": {"Tl1": "6 Se at 3.29 Å [TlSe₆ octahedron, angles 77 to 103°]", "Tl2": "6 Se at 3.28 Å [TlSe₆ octahedron, angles 77 to 103°]", "Ho": "6 Se at 2.85 Å [HoSe₆ octahedron]", "Er": "6 Se at 2.84 Å [ErSe₆ octahedron]", "Se1": "1 Er at 2.84 Å, 2 Ho at 2.85 Å and 3 Tl (2 at 3.28 and 1 at 3.29 Å)", "Se2": "2 Er at 2.84 Å, 1 Ho at 2.85 Å and 3 Tl (1 at 3.28 and 2 at 3.29 Å)"}, "lowest_mixture_of_other_formulas": [{"formula": "TlErSe2", "space_group": "R-3m", "share_of_atoms": 0.5, "formation_energy_eV_per_atom": -1.601, "structure_is_from": "the Materials Project"}, {"formula": "TlHoSe2", "space_group": "R-3m", "share_of_atoms": 0.5, "formation_energy_eV_per_atom": -1.606, "structure_is_from": "the Materials Project"}], "energy_above_that_mixture_meV_per_atom": 0}, "structure": {"cell": {"a": 7.101, "b": 4.1, "c": 8.055, "beta": 107.09}, "sites": [["Tl", "1a", 0, 0, 0], ["Tl", "1e", 0.5, 0.5, 0], ["Ho", "1f", 0, 0.5, 0.5], ["Er", "1g", 0.5, 0, 0.5], ["Se", "2m", 0.2358, 0, 0.7045], ["Se", "2n", 0.2663, 0.5, 0.296]], "relaxed_in": "r²SCAN+rVV10", "before_relaxation": {"source": "a calculated one from the Alexandria database", "space_group": "P2/m", "cell": {"a": 7.207, "b": 4.161, "c": 8.14, "beta": 107.16}, "sites": [["Tl", "1a", 0, 0, 0], ["Tl", "1e", 0.5, 0.5, 0], ["Ho", "1f", 0, 0.5, 0.5], ["Er", "1g", 0.5, 0, 0.5], ["Se", "2m", 0.2352, 0, 0.703], ["Se", "2n", 0.2668, 0.5, 0.2974]]}}, "notes_on_the_results": {"notes": ["Through its 6 Se, Tl1 shares edges with 6 Tl, 4 Ho and 2 Er, and corners with 6 Er. Through its 6 Se, Tl2 shares edges with 6 Tl, 2 Ho and 4 Er, and corners with 6 Ho. Through its 6 Se, Ho shares edges with 6 Tl, 2 Ho and 4 Er, and corners with 6 Tl. Through its 6 Se, Er shares edges with 6 Tl, 4 Ho and 2 Er, and corners with 6 Tl.", "The formation energy is relative to hcp Tl, hcp Ho (taken without spin, though weak 5d moments would lower that metal by about 20 meV per atom in r²SCAN with 4f frozen), hcp Er (taken without spin, though weak 5d moments would lower that metal by about 20 meV per atom in r²SCAN with 4f frozen) and trigonal Se.", "No moments survive from a start with parallel spins.", "The band gap is indirect, from the zone-boundary point k = (0, 0, 0.5) to a point near k = (0.44, 0.44, −0.51). The least direct gap lies at the zone-boundary point k = (0, 0, 0.5). Here k is in the reciprocal axes of the conventional cell.", "In VASP's r²SCAN, the gap with spin–orbit coupling is 1.32 eV, against 1.44 eV without it. Its band edges weren't searched for again with spin–orbit coupling, so its gap with that may be too wide."], "on_the_method": {"known_error": "On compounds with a large volume per atom in our tests, it missed measured formation enthalpies by 0.06 eV per atom and volumes by 1.7% on average. Its competing phases and elements may have used any of our builds. Put on one zero, their energies agreed within 0.13 meV per atom in nine of ten, but about one magnetic run in fifty ended in another state."}}, "run_times": {"relaxation_and_ground_state": ["The learned potential PET-OMat, first guess at the structure, which DFT may not use (8 atoms): 6 s on 4 vCPUs (AMD EPYC).", "Our DFT code, r²SCAN+rVV10 single point (8 atoms, 48 k-points, spin-polarised): 21 s on 4 vCPUs (Intel Xeon).", "Our DFT code, r²SCAN+rVV10 relaxation (8 atoms, 48 k-points, 5 steps): 24 s on 4 vCPUs (Intel Xeon).", "Our DFT code, r²SCAN+rVV10 relaxation (8 atoms, 168 k-points, 3 steps): 20 s on 16 vCPUs (Intel Xeon).", "Our DFT code, r²SCAN+rVV10 single point with band energies (8 atoms, 48 k-points, bands at 110 k-points): 5 s on 16 vCPUs (AMD EPYC).", "Our DFT code, r²SCAN+rVV10 single point with band energies, 3 runs (8 atoms, 48 k-points): from 18 s (bands at 30 k-points) to 27 s (bands at 61 k-points) on 4 vCPUs (Intel Xeon), summing to 66 s."]}}